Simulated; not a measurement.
{"formula": "Sr5Ni2Sb", "space_group": "I4/mcm", "property": "Mössbauer parameters", "of": {"nucleus": "121Sb"}, "method": {"name": "r²SCAN", "program": "dft", "known_error": "These runs use the DFT code's usual PAW data, as the ground state did."}, "notes": ["The parameters are for atoms at rest. Velocities are for the γ ray of 37.13 keV. The coupling is eQVzz, for the ground level's tabulated quadrupole moment Q of −543 mb (Stone, IAEA, INDC(NDS)-0833, 2021).", "The hyperfine field rests on the calculated magnetic order, leaves out its orbital and dipolar parts, and isn't given as a value. At Sb in Pd₂MnSb it was 15% too large (Phys. Rev. C 13, OSTI 7362589).", "Spin–orbit coupling is left out, which can move the gradients at and beside Sb. In our tests it moved some heavy elements' by next to nothing, and Bi's in Bi₂Se₃ by over half.", "The gradients are those of the magnetic state, whose order, uneven filling of the orbitals or slight distortion can give a site a gradient or an asymmetry that the structure's symmetry forbids."], "caution": "The crystal's structure or ground state is in some doubt; see the notes after the results.", "structure": {"cell": {"a": 8.203, "c": 15.385}, "sites": [["Sr", "4c", 0, 0, 0], ["Sr", "16l", 0.1734, 0.6734, 0.136], ["Ni", "8h", 0.4011, 0.9011, 0], ["Sb", "4a", 0, 0, 0.25]], "relaxed_in": "r²SCAN", "starting_structure": "a calculated one, made by putting other elements into a structure from the Materials Project or the Crystallography Open Database and relaxing it with the learned potential PET-OMat"}, "values": {"sites": {"Sb": {"isomer_shift_mm_per_s": 1.14, "quadrupole_coupling_mm_per_s": -2.09, "Vzz_1e21_V_per_m2": 4.78, "asymmetry": 0, "Vzz_axis": "along c (towards a neighbouring Sr)", "contact_hyperfine_field_T": null}}}, "ground_state": {"method": "r²SCAN", "program": "dft", "energy_above_hull_meV_per_atom": 100, "magnetic_order": "ferromagnetic", "kind_of_order_is_decided_in_this_method": false}, "notes_on_the_results": {"notes": ["At Sb the calculation gives a contact hyperfine field of +1.0 T, counted as positive along the crystal's net spin moment.", "By Löwdin's projections in the DFT code, Sb's valence shell holds 1.49 s and 4.00 p electrons, of which the p orbital along the axis of Vzz holds 1.30 electrons, and the two across it 1.35 each on average. These counts move charge from anions to cations, so they compare only between sites with like neighbours, and to about 0.03 electron. In our tests an imbalance of under 0.2 electron followed the gradient poorly. In a few test crystals an s electron was worth about −19 mm/s of shift, and a p electron +1.", "The isomer shift is against InSb, from the density at the nucleus by a straight line that is fitted to the measured shifts of 16 sites. How well it ranks similar crystals hasn't been tested.", "The remaining notes are on the crystal's structure and ground state.", "The magnetic order is undecided, since no order with opposed spins was tried. DFT often gives a metal weak moments that the real one lacks, so this one's may not be real."]}, "run_times": {"this_property": ["r²SCAN single point with electric field gradients (16 atoms, 432 k-points, spin-polarised): 5.8 min on 16 vCPUs (Intel Xeon).", "r²SCAN single point with electric field gradients on a coarser k-mesh as a check (16 atoms, 200 k-points, spin-polarised): 4.3 min on 4 vCPUs (Intel Xeon).", "r²SCAN single point, 2 runs (16 atoms, 200 k-points, spin-polarised): 2.1 to 6.8 min each on 16 vCPUs (AMD EPYC).", "Together these used 4.2 vCPU-hours."]}}